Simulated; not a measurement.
{"formula": "BaSrMgNbO6", "space_group": "F-43m", "property": "relaxed structure and formation energy", "method": {"name": "r²SCAN", "program": "dft", "known_error": "On oxides and halides in our tests, it missed measured formation enthalpies by 0.07 eV per atom and volumes by 1% on average. Its competing phases and elements may have used any of our builds. Put on one zero, their energies agreed within 0.13 meV per atom in nine of ten, but about one magnetic run in fifty ended in another state."}, "notes": ["A learned potential took the relaxation's first steps, and DFT finished it. No distortion of lower symmetry was looked for, except any that an order of spins or orbitals brings, so the crystal may be unstable against one.", "The hull is built from a list of measured and predicted phases of these elements, in the same method. Most of those were relaxed by a learned potential and then loosely by DFT, which in a few left the potential's cell as it was.", "In our tests the cohesive energies of 22 transition metals missed by 0.4 eV per atom on average, and a compound carries its elements' errors in proportion.", "The states at the Fermi level are averaged over about 0.1 eV.", "Our list of phases has no other structure of this formula, so none was compared.", "r²SCAN can give a metal moments that are too large, or that the real one lacks, and can choose the wrong order."], "caution": "Some of these results are doubtful; see the notes after them.", "structure": {"cell": {"a": 8.106}, "sites": [["Ba", "4a", 0, 0, 0], ["Sr", "4b", 0.5, 0.5, 0.5], ["Mg", "4c", 0.25, 0.25, 0.25], ["Nb", "4d", 0.75, 0.75, 0.75], ["O", "24g", 0.5054, 0.25, 0.25]], "relaxed_in": "r²SCAN", "before_relaxation": {"source": "a calculated one from the Alexandria database", "space_group": "F-43m", "cell": {"a": 8.209}, "sites": [["Ba", "4a", 0, 0, 0], ["Sr", "4b", 0.5, 0.5, 0.5], ["Mg", "4c", 0.25, 0.25, 0.25], ["Nb", "4d", 0.75, 0.75, 0.75], ["O", "24g", 0.5047, 0.25, 0.25]]}}, "values": {"formation_energy_eV_per_atom": -2.93, "energy_above_hull_meV_per_atom": 94, "cohesive_energy_eV_per_atom": 5.83, "band_gap_eV": 0.0, "states_at_fermi_level_per_eV_per_atom": 0.38, "unenhanced_sommerfeld_coefficient_mJ_per_K2_per_mol_of_atoms": 0.91, "density_g_per_cm3": 5.46, "volume_Å3_per_atom": 13.32, "magnetic_order": "ferromagnetic", "kind_of_order_is_decided_in_this_method": true, "net_moment_μB_per_formula_unit": 1.0, "dimensions_of_bonding": 3, "is_polar": false, "nearest_neighbours_Å": {"Nb–O": 1.98, "Mg–O": 2.07, "Ba–O": 2.87, "Sr–O": 2.87}, "neighbours": {"Ba": "12 O at 2.87 Å [BaO₁₂ cuboctahedron]", "Sr": "12 O at 2.87 Å [SrO₁₂ cuboctahedron]", "Mg": "6 O at 2.07 Å [MgO₆ octahedron]", "Nb": "6 O at 1.98 Å [NbO₆ octahedron]", "O": "1 Nb at 1.98 Å, 1 Mg at 2.07 Å, 2 Sr at 2.87 Å and 2 Ba at 2.87 Å"}, "shortest_distances_of_other_pairs_Å": {"Ba–Mg": 3.51, "Ba–Nb": 3.51, "Sr–Mg": 3.51, "Sr–Nb": 3.51}, "lowest_mixture_of_other_formulas": [{"formula": "Ba3MgNb2O9", "space_group": "P-3m1", "share_of_atoms": 0.5, "formation_energy_eV_per_atom": -3.215, "structure_is_from": "the Materials Project"}, {"formula": "Sr3MgNb2O9", "space_group": "P-3c1", "share_of_atoms": 0.25, "formation_energy_eV_per_atom": -3.218, "structure_is_from": "our own calculations"}, {"formula": "SrO2", "space_group": "C2/c", "share_of_atoms": 0.15, "formation_energy_eV_per_atom": -2.097, "structure_is_from": "OQMD"}, {"formula": "MgO", "space_group": "Fm-3m", "share_of_atoms": 0.1, "formation_energy_eV_per_atom": -2.973, "structure_is_from": "the Materials Project"}], "energy_above_that_mixture_meV_per_atom": 94}, "notes_on_the_results": {"notes": ["Through its 12 O, Ba shares faces with 6 Sr, 4 Mg and 4 Nb, and corners with 12 Ba. Through its 12 O, Sr shares faces with 6 Ba, 4 Mg and 4 Nb, and corners with 12 Sr. Through its 6 O, Mg shares faces with 4 Ba and 4 Sr, and corners with 6 Nb. Through its 6 O, Nb shares faces with 4 Ba and 4 Sr, and corners with 6 Mg.", "The formation energy is relative to bcc Ba, fcc Sr (ferromagnetic in r²SCAN, unlike the real metal; the moments lower that metal by about 8 meV per Sr atom), hcp Mg, bcc Nb and O₂ molecules.", "The SrO₂ in the mixture lies 9 meV per atom below a measured form, which is in space group I4/mmm (COD 1010114).", "The crystal's carriers and moments are those of holes in its anions' p bands. A functional without exact exchange spreads such holes too far, and so can a hybrid on the same symmetric structure. A real crystal would probably trap them, on single anions or in bonds between two, and not be a magnetic metal."]}, "run_times": {"relaxation_and_ground_state": ["The learned potential PET-MAD, first guess at the structure, which DFT may not use (10 atoms): 14 s on 4 vCPUs (AMD EPYC).", "r²SCAN single point, 9 runs: from 6 s (10 atoms, 6×6×6 k-mesh, light settings) to 49 s (20 atoms, 108 k-points, spin-polarised, light settings) on 4 vCPUs (AMD EPYC), summing to 3.4 min.", "r²SCAN single point (20 atoms, 108 k-points, spin-polarised, light settings): 13 s on 16 vCPUs (AMD EPYC).", "r²SCAN relaxation (10 atoms, 7×7×7 k-mesh, spin-polarised, 4 steps): 10 s on 16 vCPUs (AMD EPYC).", "r²SCAN single point with band energies (10 atoms, 9×9×9 k-mesh, bands at 72 k-points, spin-polarised): 11 s on 16 vCPUs (AMD EPYC).", "r²SCAN single point with band energies (10 atoms, 9×9×9 k-mesh, bands at 8 k-points, spin-polarised): 16 s on 4 vCPUs (AMD EPYC).", "Together these used 24 vCPU-minutes."]}}